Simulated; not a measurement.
{"series": "Knocking Al, kicked with any ligands of its own, off a rearranged form of amorphous Al₂O₃ with OH, along the normal, after a modification (2 in the cell, or 1.8 per nm²)", "what_changes": "the modifier, and with it the site", "about": "These values are gathered from the members' own records, and the series may have further members that aren't given here. A pair of members is compared in the methods that have both. The methods disagree on it if two put it in opposite orders, each by more than any stated margin, and it's otherwise too close to tell if one is within that margin. Signs are counted likewise. A percentage is null where the mean size is within the margin. Agreement between methods doesn't show that they're right.", "quantities": [{"quantity": "the least kick that takes it off, in eV", "methods_and_checks": ["Molecular dynamics in r²SCAN in VASP, on few k-points, with each threshold found to within 3%. Where surfaces are compared, each has one site, chosen for its few bonds to the host, and beside a foreign atom if any is. It needn't be the easiest site. A group's atoms all get the same velocity, and the threshold for a recoil of just one of them could be quite different. A sample was searched again in other functionals. Three thresholds in r²SCAN were checked against electron-beam damage. A threshold's largest part is the energy to free an atom, which was checked by 24 elements' cohesive energies, without zero-point or spin–orbit terms. In r²SCAN those are a mean of 0.36 eV (6%) off, and the differences between elements 0.51 eV (25%), of which 94% have the right sign. The three thresholds meet the marks that were set beforehand, and those differences miss theirs, of 20%. Neither check has a surface of this sort, so it's unchecked."], "members": [{"member": "OH replaced by Br: AlBr from atom 83, with 4 bonds to O", "note": "Al leaves. A weaker kick tears the group apart, so this doesn't show how strongly its leading atom is held. Its own record lists doubts.", "r²SCAN": 43.2}, {"member": "added HF: AlF₂ from atom 84, with 2 bonds to O", "note": "Al₂F₂O(OH)₂ leaves. Its own record lists doubts.", "r²SCAN": 18.3}]}, {"quantity": "the frozen removal energy, in eV", "methods_and_checks": ["In VASP, on few k-points. The energy to take the kicked atoms far away with every atom frozen, theirs and the slab's, as single points on the r²SCAN structure. The slab and the free atoms are each neutral, and each the lowest that a few starting spins led to. The other methods start from r²SCAN's electronic states, and only rVV10 has long-range dispersion. Nothing relaxes, so it's more than a desorption energy. It can't be measured."], "members": [{"member": "OH replaced by Br: AlBr from atom 83, with 4 bonds to O", "note": "Its own record lists doubts.", "r²SCAN": 11.51, "r²SCAN+rVV10": 11.75, "PBEsol": 11.06, "RPBE": 9.8, "HSE06": 11.44}, {"member": "added HF: AlF₂ from atom 84, with 2 bonds to O", "note": "Its own record lists doubts.", "r²SCAN": 8.37, "r²SCAN+rVV10": 8.6, "PBEsol": 7.9, "RPBE": 6.97, "HSE06": 8.46}], "agreement": {"margin": 0.1, "all methods": {"on_each_member's_sign": {"agree": 2, "disagree": 0}, "on_each_pair's_order": {"agree": 1, "disagree": 0}}, "r²SCAN+rVV10 against r²SCAN": {"on_each_member's_sign": {"agree": 2, "disagree": 0}, "on_each_pair's_order": {"agree": 1, "disagree": 0}, "mean_difference": 0.235, "mean_absolute_difference_as_percent_of_the_mean_size": 2.4, "mean_absolute_difference_in_changes_between_members_as_percent_of_their_mean_size": 0.3}, "PBEsol against r²SCAN": {"on_each_member's_sign": {"agree": 2, "disagree": 0}, "on_each_pair's_order": {"agree": 1, "disagree": 0}, "mean_difference": -0.46, "mean_absolute_difference_as_percent_of_the_mean_size": 4.6, "mean_absolute_difference_in_changes_between_members_as_percent_of_their_mean_size": 0.6}, "RPBE against r²SCAN": {"on_each_member's_sign": {"agree": 2, "disagree": 0}, "on_each_pair's_order": {"agree": 1, "disagree": 0}, "mean_difference": -1.55, "mean_absolute_difference_as_percent_of_the_mean_size": 15.6, "mean_absolute_difference_in_changes_between_members_as_percent_of_their_mean_size": 9.9}, "HSE06 against r²SCAN": {"on_each_member's_sign": {"agree": 2, "disagree": 0}, "on_each_pair's_order": {"agree": 1, "disagree": 0}, "mean_difference": 0.01, "mean_absolute_difference_as_percent_of_the_mean_size": 0.8, "mean_absolute_difference_in_changes_between_members_as_percent_of_their_mean_size": 5.1}}}]}